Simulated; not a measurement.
{"formula": "CsBaSbF6", "space_group": "P3", "property": "relaxed structure and formation energy", "method": {"name": "r²SCAN", "program": "dft", "known_error": "On oxides and halides in our tests, it missed measured formation enthalpies by 0.07 eV per atom and volumes by 1% on average. Its competing phases and elements may have used any of our builds. Put on one zero, their energies agreed within 0.13 meV per atom in nine of ten, but about one magnetic run in fifty ended in another state."}, "notes": ["A learned potential took the relaxation's first steps, and DFT finished it. No distortion of lower symmetry was looked for, except any that an order of spins or orbitals brings, so the crystal may be unstable against one.", "The values with spin–orbit coupling rest on a further run, with no atom moved. All the others leave it out.", "The hull is built from a list of measured and predicted phases of these elements, in the same method. Most of those were relaxed by a learned potential and then loosely by DFT, which in a few left the potential's cell as it was.", "A label such as F1 counts that element's sites, in the structure's order.", "The formation energy is relative to bcc Cs, bcc Ba, rhombohedral Sb and F₂ molecules.", "Our list of phases has no other structure of this formula, so none was compared.", "The gap of a halide in r²SCAN is typically 25 to 35% too narrow, by our tests."], "values": {"formation_energy_eV_per_atom": -3.186, "energy_above_hull_meV_per_atom": 46, "cohesive_energy_eV_per_atom": 4.36, "band_gap_eV": 5.49, "gap_is_direct": false, "least_direct_gap_eV": 5.68, "density_g_per_cm3": 5.16, "volume_Å3_per_atom": 18.09, "magnetic_order": "none", "formation_energy_with_spin_orbit_eV_per_atom": -3.18, "band_gap_with_spin_orbit_eV": 5.39, "least_direct_gap_with_spin_orbit_eV": 5.58, "dimensions_of_bonding": 3, "is_polar": true, "nearest_neighbours_Å": {"Sb–F": 2.04, "Ba–F": 2.67, "Cs–F": 2.87}, "neighbours": {"Cs": "9 F (3 at 2.87, 3 at 3.11 and 3 at 3.24 Å)", "Ba": "9 F (3 at 2.67, 3 at 2.70 and 3 at 2.96 Å)", "Sb": "6 F (3 at 2.04 and 3 at 2.39 Å)", "F1": "1 Sb at 2.39 Å, 2 Ba at 2.67 and 2.70 Å and 1 Cs at 2.87 Å", "F2": "1 Sb at 2.04 Å, 1 Ba at 2.96 Å and 2 Cs at 3.11 and 3.24 Å"}, "shortest_distances_of_other_pairs_Å": {"Cs–Sb": 3.98}, "lowest_mixture_of_other_formulas": [{"formula": "Cs2SbF5", "space_group": "Cmcm", "share_of_atoms": 0.444, "formation_energy_eV_per_atom": -2.838, "structure_is_from": "the Materials Project"}, {"formula": "BaSbF5", "space_group": "Pbcm", "share_of_atoms": 0.389, "formation_energy_eV_per_atom": -3.275, "structure_is_from": "the Materials Project"}, {"formula": "BaF2", "space_group": "Fm-3m", "share_of_atoms": 0.167, "formation_energy_eV_per_atom": -4.183, "structure_is_from": "the Materials Project"}], "energy_above_that_mixture_meV_per_atom": 46}, "structure": {"cell": {"a": 6.72, "c": 4.163}, "sites": [["Cs", "1a", 0, 0, 0], ["Ba", "1b", "1/3", "2/3", 0.4099], ["Sb", "1c", "2/3", "1/3", 0.7842], ["F", "3d", 0.0575, 0.4483, 0.9058], ["F", "3d", 0.4041, 0.2678, 0.4763]], "relaxed_in": "r²SCAN", "before_relaxation": {"source": "a calculated one from the Alexandria database", "space_group": "P3", "cell": {"a": 6.786, "c": 4.244}, "sites": [["Cs", "1a", 0, 0, 0], ["Ba", "1b", "1/3", "2/3", 0.4175], ["Sb", "1c", "2/3", "1/3", 0.7816], ["F", "3d", 0.0534, 0.4471, 0.9129], ["F", "3d", 0.4016, 0.2688, 0.4761]]}}, "notes_on_the_results": {"notes": ["Through its 9 F, Ba shares faces with 2 Ba, edges with 3 Sb, and corners with 3 Sb. Through its 6 F, Sb shares edges with 3 Ba, and corners with 3 Ba. That count leaves out Cs.", "No moments survive from a start with parallel spins.", "The band gap is indirect, from a point near k = (0.67, −0.33, 0.48) to M. The least direct gap lies at M. Here k is in the reciprocal axes of the conventional cell."]}, "run_times": {"relaxation_and_ground_state": ["The learned potential PET-MAD, first guess at the structure, which DFT may not use (9 atoms): 13 s on 4 vCPUs (Intel Xeon).", "r²SCAN single point, 3 runs (9 atoms): from 6 s (36 k-points) to 23 s (243 k-points) on 4 vCPUs (Intel Xeon), summing to 48 s.", "r²SCAN relaxation (9 atoms, 72 k-points, 6 steps): 27 s on 4 vCPUs (Intel Xeon).", "r²SCAN single point with band energies, 2 runs (9 atoms, 72 k-points): 14 s (bands at 40 k-points) and 27 s (bands at 60 k-points) on 4 vCPUs (Intel Xeon).", "r²SCAN+SOC single point with band energies (9 atoms, 36 k-points, bands at 10 k-points): 27 s on 4 vCPUs (Intel Xeon).", "Together these used 10 vCPU-minutes."]}}